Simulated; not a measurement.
{"title": "GaCH₃* → Ga* + CH₃*, bridging neighbouring atoms of two dimers in one row (Ge and Ge) on Ge(001)-2×1", "sort": "decomposition of an adsorbed fragment", "process": "epitaxy on Ge from the vapour, or its doping, pretreatment or contamination", "equation": "GaCH₃* → Ga* + CH₃*", "surface": "Ge(001)-2×1: rows of dimers, eight to a cell. It is clean but for the reacting site. The site is neighbouring atoms of two dimers in one row (Ge and Ge), which the group bridges. In the equation, * marks a group on the surface.", "series": [{"series": "decomposition of an adsorbed fragment, as the reaction changes (crystal: Ge; face: (001)-2×1; cover of the other sites: none; bridging neighbouring atoms of two dimers in one row (Ge and Ge))", "what_changes": "the reaction", "here": "GaCH₃* → Ga* + CH₃*"}, {"series": "decomposition of an adsorbed fragment, as the crystal changes (reaction: GaCH₃* → Ga* + CH₃*; face: (001)-2×1; cover of the other sites: none; site: neighbouring atoms of two dimers in one row, bridged)", "what_changes": "the crystal", "here": "Ge, bridging neighbouring atoms of two dimers in one row (Ge and Ge)"}, {"series": "decomposition of an adsorbed fragment, as the site changes (reaction: GaCH₃* → Ga* + CH₃*; crystal: Ge; face: (001)-2×1; cover of the other sites: none)", "what_changes": "the site", "here": "bridging neighbouring atoms of two dimers in one row (Ge and Ge)"}], "method": {"slab": "The slab has 7 atomic layers, and was built at the bulk's r²SCAN+rVV10 lattice constants. Its lowest two layers are held, as is the underside's ending of H. The top's reconstruction and cover were chosen, and weren't tested against others. For this record DFT relaxed all but the 64 held atoms of the slab's 149 (GaGe₁₁₂CH₃₅), in a periodic cell of 16.00 by 16.00 Å at 90° (2.56 nm²) that is 25 Å high.", "dft": "Plane-wave PAW DFT in our DFT code, with a cutoff of 510 eV (around which the plane waves fade out), the single k-point (0.25, 0.25), Gaussian smearing of 0.02 eV and a dipole correction. Structures were converged on r²SCAN+rVV10's own forces, to 0.03 eV/Å unless a doubt says otherwise, by our optimiser, in which a learned potential only chooses the next point. Each energy is then a single point with a search for lower electronic states, magnetic ones included. The values in HSE06-D3(BJ), rev-vdW-DF2 and RPBE are such single points on r²SCAN+rVV10's structures, and not those methods' own minima or saddles. RPBE has no dispersion term, so can put a state that dispersion binds, as it does a large adsorbed molecule, far too high.", "search": "Paths were searched with the potential PET-MAD (PET-MAD-S 1.6, learned from r²SCAN without spin), with D3(BJ) added. From 4 choices of reacting atoms it relaxed 109 poses with the bonds half made, tried to climb from 15 of them to saddles, and drove the bonds from 10 other starts, and found 8 paths, repeats included. The choices were of these sorts: the group's CH₃ moves to a surface Ge atom that is bonded to its site; the group's CH₃ moves to a surface Ge atom that is three or more bonds from its site. 3 of the lowest paths were then tried in DFT. The record gives one that runs downhill from the gas if there is one, and otherwise the lowest, preferring those without side reactions. Each saddle has a negative curvature in DFT, and was followed down on both sides. A lower path, or another reaction altogether, may exist.", "zero_point_terms": "They are harmonic, from the vibrations of 12 atoms at and around the reacting bonds, with all the others held. Each is for r²SCAN+rVV10's own states, and needn't suit a method whose value is between others.", "warnings": "The optimiser's points go through the program's interface for dynamics, which can warn of a trajectory's energy whenever the search jumps to an unrelated structure. A real change of electronic state at a given structure shows against its single point, and is then listed as a doubt."}, "known_errors": ["This sort of step missed our check against measurements. Against a barrier that we estimated from the measured lifetime of SiH₃ on Si(001) and an assumed prefactor, with zero-point terms added and the lowest of our mechanisms, r²SCAN+rVV10 was 0.34 eV too low (36% of its size). On the same structures the error was 0.34 eV (37%) in HSE06-D3(BJ), 0.53 eV (56%) in rev-vdW-DF2, 0.40 eV (43%) in RPBE.", "In 94 random steps of this kind, a second search with two to four times the tries found a path more than 0.1 eV lower, or one with no barrier, in 6, where barriers averaged 1.0 eV. Six slower ones hadn't ended, and neither search can find a mechanism that wasn't among its routes.", "On our structures, mostly of non-metals, VASP's single points repeated 133 of r²SCAN+rVV10's barriers to 0.008 eV on average (1% of their mean size), and 159 reaction energies to 0.012 eV (1%). A finer k-mesh moved such values by under 0.01 eV on average (under 1%), and by 0.17 eV at most.", "Energies are electronic ones, extrapolated to no smearing, with no zero-point, thermal or entropy terms and no spin–orbit coupling. They hold for this slab and coverage, and the slab's size wasn't varied for this case."], "reacting_bonds": {"site_and_mechanism": "the group's CH₃ moves to a surface Ge atom that is three or more bonds from its site", "bonds_to_form": ["C146–Ge10"], "bonds_to_break": ["Ga145–C146"]}, "outcome": "One saddle was found on the path.", "values": [{"quantity": "barrier", "definition": "The energy of the saddle less that of the surface before the step.", "eV": null}, {"quantity": "reverse barrier", "definition": "The energy of the saddle less that of the path's end.", "eV": {"r²SCAN+rVV10": 1.02, "HSE06-D3(BJ)": 1.06, "rev-vdW-DF2": 0.93, "RPBE": 1.08}, "agreement": "The slab's 3 methods with dispersion span 0.13 eV, or 13% of r²SCAN+rVV10's value.", "zero_point_term_to_add_eV": {"r²SCAN+rVV10": -0.04}}, {"quantity": "reaction energy", "definition": "The energy of the path's end less that of the surface before the step. It's negative where the step releases energy. The product is the minimum in which this path ends, and may not be the lowest.", "eV": null}, {"quantity": "reaction energy to the lowest product found", "definition": "The same equation's energy, to the lowest product of a separate search over sites and conformers, which a learned potential proposed and DFT relaxed. No path to that product was calculated. Its route or site, before it relaxed: the group's CH₃ moves to a surface Ge atom that is bonded to its site. In it Ge12 is bonded to C146, Ge28, Ge24 and Ge11; Ga145 is bonded to Ge11, Ge15 and Ge27; C146 is bonded to H147, H149, H148 and Ge12.", "eV": null}], "rate_constants": {"about": "log₁₀ of rates in s⁻¹ over one saddle at one site, by harmonic transition-state theory. Each takes its method's energies, and r²SCAN+rVV10's quantum vibrations of the atoms that the zero-point terms cover, with those under 50 cm⁻¹ raised to that. The spread is that of the methods with dispersion. It isn't the whole error, since tunnelling, other paths, anharmonic motion and the other atoms' entropy are left out. None is given where a barrier is too low for the theory, or from a molecule that the method binds by under 3kT. They haven't been checked against measurements, and aren't rates of growth or etching.", "tables": [{"of": "Backwards from the path's end over the saddle.", "rates": [{"celsius": 300, "log10_per_second": {"r²SCAN+rVV10": 3.7, "HSE06-D3(BJ)": 3.4, "rev-vdW-DF2": 4.6, "RPBE": 3.2}, "spread_in_decades": 1.2}, {"celsius": 400, "log10_per_second": {"r²SCAN+rVV10": 5.1, "HSE06-D3(BJ)": 4.8, "rev-vdW-DF2": 5.7, "RPBE": 4.6}, "spread_in_decades": 0.9}, {"celsius": 500, "log10_per_second": {"r²SCAN+rVV10": 6.0, "HSE06-D3(BJ)": 5.8, "rev-vdW-DF2": 6.6, "RPBE": 5.6}, "spread_in_decades": 0.8}]}]}, "states": {"about": "All of these are r²SCAN+rVV10's, unless a key names another method. An atom's number is its place in the cell, and a bonded neighbour is any atom within about 1.3 times the sum of the covalent radii, which at a saddle can be a mere contact. Energies count from the surface before the step, with any arriving gas far away. An imaginary wavenumber is from DFT's curvature along a direction that the optimiser's model gave, so its size is a lower limit. Stiff vibrations are the harmonic ones above 1300 cm⁻¹, of the atoms around the reacting bonds alone. Bader's charges are left out where their basins were doubtful, and on a slab with covalent bonds between like atoms, where their signs can mislead. Löwdin's are on another scale, and are too positive by the electrons that their orbitals miss, as their mean shows. A slab's gap and edges are those of the whole thin slab at its k-points, surface states and underside included, so they aren't the material's own. Those points omit Γ, so they can overstate even the slab's gap, and serve only to compare states. The dipole is the whole cell's, and is positive where its positive end is on top.", "in_order": [{"state": "the surface before the step", "is": "a minimum", "energy_eV": 0.0, "lengths_Å": {"C146–Ge10": 4.57, "Ga145–C146": 1.96}, "stiff_vibrations_per_cm": [1430, 1437, 3025, 3108, 3135], "bonded_neighbours_Å": {"Ge10": "Ge22 2.44, Ge26 2.45, Ge9 2.53", "Ga145": "C146 1.96, Ge11 2.46, Ge15 2.56, Ge27 2.93", "C146": "H149 1.09, H148 1.09, H147 1.09, Ga145 1.96"}, "loewdin_charges_e": {"Ge10": 0.19, "Ga145": 0.42, "C146": -0.73, "mean of all atoms": 0.03}, "gap_eV": {"r²SCAN+rVV10": 0.65, "HSE06-D3(BJ)": 0.99}, "band_edges_from_the_vacuum_eV": {"r²SCAN+rVV10": {"highest_filled": -4.92, "lowest_empty": -4.27}, "HSE06-D3(BJ)": {"highest_filled": -5.0, "lowest_empty": -4.01}}, "dipole_e_Å": 0.07}, {"state": "the path's start", "is": "a minimum", "energy_eV": -0.01, "lengths_Å": {"C146–Ge10": 4.48, "Ga145–C146": 1.96}}, {"state": "the saddle", "is": "a saddle", "energy_eV": 0.72, "lengths_Å": {"C146–Ge10": 2.48, "Ga145–C146": 2.31}, "angles_deg": {"Ga145–C146–Ge10": 150}, "imaginary_wavenumber_per_cm": 373, "stiff_vibrations_per_cm": [1346, 1383, 3047, 3214, 3238], "bonded_neighbours_Å": {"Ge10": "Ge26 2.44, Ge22 2.48, Ge9 2.70, C146 2.48", "Ga145": "C146 2.31, Ge11 2.51, Ge15 2.72, Ge27 2.89", "C146": "H148 1.08, H149 1.08, H147 1.08, Ga145 2.31, Ge10 2.48"}, "loewdin_charges_e": {"Ge10": 0.17, "Ga145": 0.27, "C146": -0.66, "mean of all atoms": 0.03}, "gap_eV": {"r²SCAN+rVV10": 0.71, "HSE06-D3(BJ)": 1.01}, "dipole_e_Å": 0.08}, {"state": "the path's end", "is": "a minimum", "energy_eV": -0.3, "lengths_Å": {"C146–Ge10": 1.98, "Ga145–C146": 4.63}, "stiff_vibrations_per_cm": [1447, 1449, 3029, 3112, 3123], "bonded_neighbours_Å": {"Ge10": "C146 1.98, Ge22 2.46, Ge26 2.47, Ge9 2.59", "Ga145": "Ge11 2.55, Ge15 2.57, Ge27 2.93", "C146": "H148 1.09, H149 1.09, H147 1.09, Ge10 1.98"}, "loewdin_charges_e": {"Ge10": 0.26, "Ga145": 0.2, "C146": -0.68, "mean of all atoms": 0.03}, "gap_eV": {"r²SCAN+rVV10": 0.57, "HSE06-D3(BJ)": 0.87}, "dipole_e_Å": 0.03}]}, "structures": {"about": "Positions in Å of the reacting groups and the atoms that hold them, with the vacuum along +z. The slab is periodic in its plane, so two bonded atoms may be printed a cell apart. The minima and saddles are r²SCAN+rVV10's.", "the path's start": "Ge9 0.62 8.00 15.74; Ge10 3.01 8.01 14.91; Ge11 8.94 8.17 15.41; Ge15 8.62 11.90 15.42; Ge22 3.91 5.88 14.13; Ge26 3.92 10.13 14.12; Ge27 8.14 9.99 13.87; Ga145 7.78 9.88 16.74; C146 6.02 9.96 17.60; H147 5.31 9.38 17.01; H148 6.10 9.50 18.59; H149 5.65 10.98 17.70", "the saddle": "Ge9 0.77 8.06 15.89; Ge10 3.38 8.12 15.22; Ge11 8.96 8.05 15.25; Ge15 8.44 11.84 15.39; Ge22 3.95 5.97 14.14; Ge26 3.87 10.16 13.96; Ge27 8.11 9.96 13.82; Ga145 7.54 9.59 16.63; C146 5.39 8.77 16.53; H147 5.73 8.50 15.54; H148 5.45 8.03 17.32; H149 4.88 9.71 16.72", "the path's end": "Ge9 0.66 8.00 15.81; Ge10 3.22 8.00 15.40; Ge11 8.93 8.05 15.18; Ge15 8.65 11.97 15.25; Ge22 3.85 5.96 14.16; Ge26 3.86 10.03 14.17; Ge27 8.09 9.99 13.86; Ga145 8.32 9.94 16.78; C146 4.13 8.00 17.15; H147 5.21 7.94 17.01; H148 3.80 7.14 17.74; H149 3.89 8.92 17.69"}, "run_times": ["relaxations with the learned potential PET-MAD and D3(BJ) (149 atoms): 63 s on 8 vCPUs (AMD EPYC).", "r²SCAN+rVV10 relaxation in our DFT code, with the learned potential PET-MAD choosing the steps, 9 runs (149 to 151 atoms): 180 to 1,814 s each on 16 vCPUs (AMD EPYC, Intel Xeon).", "r²SCAN+rVV10 single point in our DFT code, with a search for lower electronic states, 11 runs (149 atoms): 287 to 1,631 s each on 16 vCPUs (AMD EPYC, Intel Xeon, Intel Xeon Platinum 8488C).", "search for the step's paths with the learned potential PET-MAD and D3(BJ) (149 atoms): 3,829 s on 16 vCPUs (AMD EPYC).", "r²SCAN+rVV10 search for saddles and their ends in our DFT code, with the learned potential PET-MAD choosing the steps (149 atoms): 3,509 s on 16 vCPUs (Intel Xeon).", "rev-vdW-DF2 single point in our DFT code, with a search for lower electronic states, 2 runs (149 atoms): 233 to 618 s each on 16 vCPUs (AMD EPYC, Intel Xeon).", "RPBE single point in our DFT code, with a search for lower electronic states, 2 runs (149 atoms): 237 to 447 s each on 16 vCPUs (AMD EPYC 9755, Intel Xeon 6975P-C).", "HSE06-D3(BJ) single point in our DFT code, with a search for lower electronic states, 2 runs (149 atoms): 39 to 40 s each on one H100.", "rev-vdW-DF2 single points on 2 structures in our DFT code, with a search for lower electronic states (149 atoms): 372 s on 16 vCPUs (AMD EPYC).", "RPBE single points on 2 structures in our DFT code, with a search for lower electronic states (149 atoms): 521 s on 16 vCPUs (Intel Xeon).", "HSE06-D3(BJ) single points on 2 structures in our DFT code, with a search for lower electronic states (149 atoms): 84 s on one H100.", "r²SCAN+rVV10 force constants by finite differences in our DFT code, 3 runs (149 atoms): 1,791 to 4,309 s each on 16 vCPUs (AMD EPYC, AMD EPYC 9755, Intel Xeon).", "search for the lowest product with the learned potential PET-MAD and D3(BJ) (149 atoms): 525 s on 16 vCPUs (AMD EPYC).", "a run of our DFT code that needed more memory (152 atoms): 860 s on 16 vCPUs (AMD EPYC).", "r²SCAN+rVV10 relaxation in our DFT code, with the learned potential PET-MAD choosing the steps (152 atoms): 648 s on 32 vCPUs (Intel Xeon)."]}